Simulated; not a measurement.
{"formula": "BaCuCrS3", "space_group": "P2_1/m", "property": "band gap", "method": {"name": "HSE06, without phonons or spin–orbit coupling", "program": "dft", "known_error": "In our tests on 44 magnetic insulators of 3d metals, HSE06 missed the measured gap, mostly an edge of absorption, by 0.7 eV on average, and was usually too wide."}, "notes": ["Whether the gap is direct is judged in the zone of the magnetic cell, which is twice as large as the crystal's primitive cell and folds its bands.", "HSE06 can open a false gap in a magnetic chalcogenide, pnictide or intermetallic compound of V, Cr, Fe, Co or Ni that is really a metal, or make a real gap far too wide: in one of our tests three times the measured one.", "The remaining notes are on the crystal's structure and ground state.", "r²SCAN can choose the wrong magnetic order, or give one to a crystal that really has none."], "values": {"band_gap_eV": 1.44, "gap_type": "direct", "least_direct_gap_eV": 1.44}, "structure": {"cell": {"a": 7.805, "b": 3.808, "c": 8.749, "beta": 108.74}, "sites": [["Ba", "2e", 0.2183, 0.25, 0.2595], ["Cu", "2e", 0.0811, 0.25, 0.5933], ["Cr", "2e", 0.6715, 0.25, 0.1483], ["S", "2e", 0.1255, 0.25, 0.8657], ["S", "2e", 0.5331, 0.25, 0.8601], ["S", "2e", 0.7617, 0.25, 0.4454]], "relaxed_in": "r²SCAN", "starting_structure": "a calculated one from the Alexandria database"}, "ground_state": {"method": "r²SCAN", "program": "dft", "energy_above_hull_meV_per_atom": 9, "band_gap_eV": 0.7, "magnetic_order": "antiferromagnetic"}, "run_times": {"this_property": ["HSE06 single point with band energies (24 atoms, 18 k-points, bands at 7 k-points, spin-polarised): 80 s on 16 vCPUs (AMD EPYC)."]}}